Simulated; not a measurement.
{"formula": "CoNi5", "space_group": "Cmmm", "property": "magnetic ground state among collinear orders", "method": {"name": "r²SCAN", "program": "dft", "known_error": "On metals of V to Ni other than oxides and halides in our tests, it told rightly whether a magnet has a net moment or is an antiferromagnet in 82 of 96, made strong magnets' net moments 14% too large on average, and gave moments to 13 of 22 that have no magnetic order. Its competing phases and elements may have used one too. Put on one zero, their energies agreed within 0.13 meV per atom in nine of ten, but about one magnetic run in fifty ended in another state."}, "notes": ["The moments are spins alone, and a site's is that within a sphere whose radius is about 0.4 of its atom's shortest bond.", "A label such as Ni1 counts that element's sites, in the structure's order.", "Moments that are too large can reverse the polarisation's sign, as they do in iron.", "r²SCAN puts the magnetic metals Cr, Fe and Co too low in energy beside many of their compounds, so one that has been made can seem unstable, most of all where that element is among its competing phases.", "In our tests r²SCAN made most magnetic metals' net moments too large, a few by over half. A weak moment can be several times too large, and even a large one may not be real."], "caution": "Some of these results are doubtful; see the notes after them.", "values": {"magnetic_order": "ferromagnetic", "kind_of_order_is_decided_in_this_method": true, "net_moment_μB_per_formula_unit": 5.61, "magnetisation_T": 1.03, "site_moments_μB": {"Co": 2.0, "Ni1": 0.84, "Ni2": 0.79, "Ni3": 0.82}, "spin_polarisation_at_fermi_level_percent": -71, "list_of_orders": [{"order": "parallel spins", "energy_meV_per_magnetic_atom": 0}, {"order": "spins opposed in none of the Ni1–Ni2 pairs at 2.45 Å, none of the Co–Ni1 pairs at 2.46 Å, all of the Ni3–Ni3 pairs at 2.46 Å and all of the Ni2–Ni2 pairs at 2.49 Å", "energy_meV_per_magnetic_atom": 47}, {"order": "spins opposed in half of the Ni1–Ni2 pairs at 2.45 Å, half of the Co–Ni1 pairs at 2.46 Å, none of the Ni3–Ni3 pairs at 2.46 Å and none of the Ni2–Ni2 pairs at 2.49 Å (0.3 to 0.7 μB on Ni)", "energy_meV_per_magnetic_atom": 97}]}, "structure": {"cell": {"a": 3.487, "b": 10.456, "c": 3.474}, "sites": [["Co", "2a", 0, 0, 0], ["Ni", "2c", 0.5, 0, 0.5], ["Ni", "4i", 0, 0.3353, 0], ["Ni", "4j", 0, 0.1668, 0.5]], "relaxed_in": "r²SCAN", "starting_structure": "a calculated one from the Alexandria database"}, "ground_state": {"method": "r²SCAN", "program": "dft", "energy_above_hull_meV_per_atom": 11}, "notes_on_the_results": {"notes": ["By their coarse meshes of k-points, the list's energies can be several meV off.", "The polarisation is averaged over about 0.1 eV, and is negative since it favours the minority spin.", "This is the lowest state found from 28 collinear starts. The list's distances and energies, per Co or Ni atom, are from rougher runs with fewer k-points, on the structure relaxed from parallel spins. With the two compared states relaxed and with the full k-points, the best other state lies 46 meV per Co or Ni atom higher. The list leaves out further states, from +98 up."]}}